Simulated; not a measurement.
{"formula": "Tl2PbZrS4", "space_group": "C2/c", "property": "band gap under pressure", "method": {"name": "r²SCAN+rVV10, from cells of slightly less and more volume with the shape and atoms relaxed, at 0 K", "program": "dft", "known_error": "In our tests of r²SCAN on nine mostly stiff crystals without moments, the gap's dE/d ln V was on average 1.0 eV from the measured one and its dE/dP 7 meV per GPa, though a soft crystal's error per GPa can be many times that."}, "notes": ["The slopes leave out spin–orbit coupling, which can change them.", "The remaining notes are on the crystal's structure and ground state.", "Without spin–orbit coupling, the gap in r²SCAN+rVV10 of a compound of Pb, Bi or Po can be far wider than the real one, as it is in PbTe and Bi₂Te₃.", "With spin–orbit coupling a gap in r²SCAN+rVV10 is usually too narrow, so it needn't be nearer the real one than the gap without."], "values": {"gap_slope_with_pressure_meV_per_GPa": -52.4, "gap_slope_with_log_volume_eV": 2.54, "least_direct_gap_slope_with_log_volume_eV": 2.84, "hydrostatic_bulk_modulus_GPa": 48.5}, "structure": {"cell": {"a": 15.431, "b": 8.226, "c": 6.776, "beta": 109.09}, "sites": [["Tl", "8f", 0.2492, 0.1257, 0.2324], ["Pb", "4e", 0, 0.8767, 0.25], ["Zr", "4e", 0, 0.3778, 0.25], ["S", "8f", 0.0971, 0.396, 0.0024], ["S", "8f", 0.107, 0.1606, 0.4651]], "relaxed_in": "r²SCAN+rVV10", "starting_structure": "a measured one from the Crystallography Open Database"}, "ground_state": {"method": "r²SCAN+rVV10", "program": "dft", "energy_above_hull_meV_per_atom": 0, "band_gap_eV": 1.11, "band_gap_with_spin_orbit_eV": 0.88, "magnetic_order": "none"}, "notes_on_the_results": {"notes": ["With 2% less and more volume (steps of 0.02 in ln V), and the shape and atoms relaxed, the pressure changes by +1.02 and −0.92 GPa, which is a bulk modulus of 48.5 GPa. Each 1% of volume changes a by 0.36%, b by 0.27% and c by 0.34%, and the angles too.", "The r²SCAN+rVV10 gap changes by −54 meV when squeezed and by +48 meV when stretched, so dE/d ln V is 2.54 eV and dE/dP is −52.4 meV per GPa.", "The least direct gap changes by −59 meV when squeezed and by +55 meV when stretched, so its dE/d ln V is 2.84 eV and its dE/dP is −58.6 meV per GPa."]}, "run_times": {"this_property": ["r²SCAN+rVV10 relaxation in a fixed cell, 7 runs (16 atoms, 120 k-points): from 10 s (1 step) to 47 s (6 steps) on 16 vCPUs (AMD EPYC), summing to 3.0 min.", "r²SCAN+rVV10 single point with band energies, 3 runs (16 atoms, bands at 30 k-points): from 8 s (30 k-points) to 10 s (24 k-points) on 16 vCPUs (AMD EPYC), summing to 28 s.", "Together these used 55 vCPU-minutes."]}}